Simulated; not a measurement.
{"formula": "BaZnF4", "space_group": "Pnma", "property": "spin–orbit splittings at the band edges", "method": {"name": "r²SCAN with spin–orbit coupling", "program": "dft", "known_error": "In our tests on 11 semiconductors with no atom heavier than tellurium, r²SCAN's split-off energies were typically 5% under the measured ones (in Carrier and Wei, arXiv:cond-mat/0403409), while its gaps are usually too narrow, and its spin splittings have had only one test against measurement (Sakano et al., arXiv:1205.3005)."}, "notes": ["The bands, and so the gap, were made self-consistent with spin–orbit coupling, with no atom moved.", "The crystal has an inversion, which with time reversal keeps every level twofold, so no band's spins are split.", "Coordinates of k are in the reciprocal axes of the conventional cell.", "The remaining notes are on the crystal's structure and ground state.", "The gap of a halide in r²SCAN is typically 25 to 35% too narrow, by our tests."], "caution": "The crystal's structure or ground state is in some doubt; see the notes after the results.", "values": {"r²SCAN_gap_without_the_coupling_eV": 5.34, "r²SCAN_gap_with_the_coupling_eV": 5.33, "valence_top_at": "near k = (0, 0.46, 0)", "conduction_bottom_at": "Γ", "valence_spin_splitting_meV": 0, "valence_spin_splitting_coefficient_α_eV_Å": 0, "conduction_spin_splitting_meV": 0, "conduction_spin_splitting_coefficient_α_eV_Å": 0}, "structure": {"cell": {"a": 5.763, "b": 4.24, "c": 14.493}, "sites": [["Ba", "4c", 0.2494, 0.25, 0.1029], ["Zn", "4c", 0.2823, 0.25, 0.8393], ["F", "4c", 0.0167, 0.25, 0.9267], ["F", "4c", 0.1054, 0.25, 0.7245], ["F", "4c", 0.2132, 0.25, 0.3306], ["F", "4c", 0.4928, 0.25, 0.9455]], "relaxed_in": "r²SCAN", "starting_structure": "a calculated one from the Materials Project"}, "ground_state": {"method": "r²SCAN", "program": "dft", "energy_above_hull_meV_per_atom": 8, "magnetic_order": "none"}, "notes_on_the_results": {"notes": ["Without the coupling, neither edge is a threefold level that lies clear of the other bands, so no split-off energy is given.", "The remaining notes are on the crystal's structure and ground state.", "The crystal's relaxation began in space group Pmn2_1 with 24 atoms in the primitive cell, and ended within 0.03 Å of the higher symmetry of space group Pnma.", "Another structure of this formula, a measured one (COD 2104455) in space group Cmc2_1, lies 6 meV per atom below the crystal."]}, "run_times": {"this_property": ["r²SCAN+SOC single point with band energies (24 atoms, 24 k-points, with a search for the band edges over many further k-points): 19 s on 16 vCPUs (AMD EPYC)."]}}